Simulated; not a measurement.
{"formula": "LaY2Cu2Al7", "space_group": "R-3m", "property": "electron–phonon coupling and superconductivity", "method": {"name": "Harmonic phonons and their coupling to the electrons by linear response in r²SCAN, without spin–orbit coupling, and then the isotropic Eliashberg equations, with an assumed μ* of 0.13, the conventional value (arXiv:cond-mat/9604124), which we take at the phonons' root mean square energy", "program": "dft", "known_error": "In our tests on 39 superconductors it gave 0.3 to 5.5 times the measured transition temperature, and typically 1.3 times, on 20 its λ was typically 1.5 times the value inferred from experiment, and a few metals that hardly superconduct, or don't, got transitions of up to 12 K."}, "notes": ["The mesh of phonons stands for a supercell 11 Å wide. The electrons' smearing of 0.4 eV, with which the phonons were calculated, can hide a weak charge-density wave. For the sums over the Fermi surface, the phonons and their coupling were interpolated onto a much denser mesh.", "A transition temperature of zero means that none was found down to 0.1 K."], "caution": "Some of these results are doubtful; see the notes after them.", "structure": {"cell": {"a": 5.531, "c": 25.616}, "sites": [["La", "3a", 0, 0, 0], ["Y", "6c", 0, 0, 0.1421], ["Cu", "6c", 0, 0, 0.3354], ["Al", "3b", 0, 0, 0.5], ["Al", "18h", 0.1637, 0.8363, 0.254]], "relaxed_in": "r²SCAN", "starting_structure": "a calculated one from the Open Quantum Materials Database"}, "values": {"electron_phonon_coupling_lambda": 0.29, "lambda_by_the_element_that_moves": {"La": 0.03, "Y": 0.07, "Cu": 0.05, "Al": 0.14}, "three_lowest_branches_share_of_lambda_percent": 14, "most_strongly_coupled_share_of_the_zone_that_gives_half_of_lambda_percent": 45, "superconducting_temperature_K": 0.0, "superconducting_temperature_at_other_mu_star_K": {"0.10": 0, "0.16": 0}, "superconducting_temperature_anisotropic_K": 0.0, "sommerfeld_coefficient_with_phonon_enhancement_mJ_per_K2_per_mol_of_formula_units": 16, "states_of_both_spins_at_fermi_level_per_eV_per_atom": 0.45, "plasma_energy_eV": 3.8, "root_mean_square_fermi_speed_1e6_m_per_s": 0.48, "coupling_weighted_logarithmic_mean_phonon_energy_meV": 20, "coupling_weighted_root_mean_square_phonon_energy_meV": 24, "lambda_times_mean_square_phonon_energy_meV2": 180, "phonon_energy_below_which_half_of_lambda_lies_meV": 20, "highest_phonon_energy_meV": 50}, "ground_state": {"method": "r²SCAN", "program": "dft", "energy_above_hull_meV_per_atom": 0, "magnetic_order": "none"}, "notes_on_the_results": {"notes": ["With an eighth of the points on the mesh for the Fermi surface, λ comes out 1% lower. The full mesh's density of states is within 3% of the converged one. The phonons' own mesh wasn't refined."]}, "run_times": {"this_property": ["r²SCAN single point, 2 runs (12 atoms): 12 s (49 k-points) and 25 s (500 k-points) on 4 vCPUs (Intel Xeon).", "r²SCAN relaxation (12 atoms, 196 k-points, 2 steps): 7 s on 16 vCPUs (Intel Xeon).", "r²SCAN DFPT electron–phonon coupling with its ground state, Boltzmann resistivity and Eliashberg equations (12 atoms, 6×6×6 k-mesh, 2×2×2 q-mesh, 16×16×16 fine k- and q-mesh): 22 min on 60 vCPUs (Intel Xeon).", "Together these used 22 vCPU-hours."]}}